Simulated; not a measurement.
{"formula": "Co3IrSe8", "space_group": "C2/m", "property": "band gap", "method": {"name": "HSE06, without phonons or spin–orbit coupling", "program": "dft", "known_error": "In our tests HSE06 closed several narrow gaps, of up to 0.3 eV, and an optical one of 0.75 eV. A zero can also be false where the real crystal has a lower symmetry."}, "notes": ["The calculation keeps the crystal's symmetry, so it could miss a gap that needs orbitals or charges to order, or atoms to pair."], "values": {"band_gap_eV": 0.0, "band_gap_with_spin_orbit_eV": null}, "structure": {"cell": {"a": 10.288, "b": 7.029, "c": 7.972, "beta": 130.39}, "sites": [["Co", "2a", 0, 0, 0], ["Co", "4f", 0.25, 0.25, 0.5], ["Ir", "2b", 0, 0.5, 0], ["Se", "4i", 0.0471, 0, 0.3329], ["Se", "4i", 0.4511, 0, 0.6553], ["Se", "8j", 0.2116, 0.2414, 0.1727]], "relaxed_in": "r²SCAN+rVV10", "starting_structure": "a calculated one from the Alexandria database"}, "ground_state": {"method": "r²SCAN+rVV10", "program": "dft", "energy_above_hull_meV_per_atom": 75, "band_gap_eV": 0.0, "band_gap_with_spin_orbit_eV": 0.0, "magnetic_order": "none"}, "notes_on_the_results": {"notes": ["HSE06 with spin–orbit coupling wasn't run, since so plain a metal would have no gap with it either."]}, "run_times": {"this_property": ["HSE06 single point with band energies (12 atoms, 72 k-points, bands at 11 k-points): 35 s on 16 vCPUs (AMD EPYC).", "HSE06 single point (12 atoms, 72 k-points): 24 s on 16 vCPUs (AMD EPYC).", "Together these used 16 vCPU-minutes."]}}